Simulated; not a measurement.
{"formula": "VCo2Ir", "space_group": "P4/mmm", "property": "electric field gradients and quadrupole couplings", "method": {"name": "r²SCAN", "program": "dft", "known_error": "These runs use the DFT code's usual PAW data, as the ground state did."}, "notes": ["The gradients are for atoms at rest. Vzz is the tensor's principal value of largest size. A coupling is the size of eQVzz/h, for the isotope's tabulated quadrupole moment Q (Stone, IAEA, INDC(NDS)-0833, 2021).", "Spin–orbit coupling is left out, which can move the gradients at and beside Ir. In our tests it moved some heavy elements' by next to nothing, and Bi's in Bi₂Se₃ by over half.", "The gradients are those of the magnetic state, whose order, uneven filling of the orbitals or slight distortion can give a site a gradient or an asymmetry that the structure's symmetry forbids. Where it makes a site's atoms differ, the largest is given. An NQR line leaves out the hyperfine field of that order, which would split it.", "The remaining notes are on the crystal's structure and ground state.", "r²SCAN puts the magnetic metals Cr, Fe and Co too low in energy beside many of their compounds, so one that has been made can seem unstable, most of all where that element is among its competing phases.", "r²SCAN can give a metal moments that are too large, or that the real one lacks, and can choose the wrong order."], "caution": "Some of these results are doubtful; see the notes after them.", "values": {"sites": {"V": {"Vzz_1e21_V_per_m2": 1.55, "asymmetry": 0.0, "isotope": "51V", "quadrupole_coupling_size_MHz": 1.95, "highest_NQR_line_MHz": 0.418}, "Co": {"Vzz_1e21_V_per_m2": 2.05, "asymmetry": 0.74, "isotope": "59Co", "quadrupole_coupling_size_MHz": 20.8, "highest_NQR_line_MHz": 4.2}, "Ir": {"Vzz_1e21_V_per_m2": -8.36, "asymmetry": 0.0, "Vzz_axis": "along c", "isotope": "191Ir", "quadrupole_coupling_size_MHz": 165, "highest_NQR_line_MHz": 82.5}}}, "structure": {"cell": {"a": 3.624, "c": 3.666}, "sites": [["V", "1a", 0, 0, 0], ["Co", "2e", 0, 0.5, 0.5], ["Ir", "1c", 0.5, 0.5, 0]], "relaxed_in": "r²SCAN", "starting_structure": "a calculated one from the Alexandria database"}, "ground_state": {"method": "r²SCAN", "program": "dft", "energy_above_hull_meV_per_atom": 79, "magnetic_order": "ferrimagnetic"}, "notes_on_the_results": {"notes": ["By Löwdin's projections in the DFT code, Ir's d orbitals hold 8.03 electrons, and dxy + dx²−y² − (dxz + dyz)/2 − dz² is −0.02, with z along the axis of Vzz. These counts move charge from anions to cations, so they compare only between sites with like neighbours, and to about 0.03 electron. A positive imbalance makes Vzz more positive, but uneven p orbitals, which aren't counted, often outweigh it.", "The gradient at Ir is less sure than the known error says.", "At V and Co, a coarser mesh of k-points may change the gradient by up to a quarter, or by 0.04 × 10²¹ V/m² where it is small."]}, "run_times": {"this_property": ["r²SCAN single point with electric field gradients (4 atoms, 20,328 k-points, spin-polarised): 58 s on 16 vCPUs (Intel Xeon).", "r²SCAN single point with electric field gradients on a coarser k-mesh as a check (4 atoms, 8,092 k-points, spin-polarised): 65 s on 4 vCPUs (Intel Xeon).", "r²SCAN single point (4 atoms, 4,312 k-points, spin-polarised): 1.9 min on 4 vCPUs (AMD EPYC).", "Together these used 27 vCPU-minutes."]}}